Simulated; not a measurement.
{"property": "how strain changes a point defect's energies", "host": "rock-salt TiC", "formula": "TiC", "defect": "Ru on a site of Ti", "symbol": "Ru_Ti", "method": "Plane-wave PAW DFT, in a supercell of 128 sites with 6×6×6 k-points, Methfessel–Paxton smearing of 0.2 eV and the defect's own symmetry, at 0 K and without vibrations, dispersion or spin–orbit coupling. It started on that site and was rattled and relaxed, and no other site was searched. PBEsol relaxed the atoms to 0.005 eV/Å without strain, and to 0.01 at each strain of the series. r²SCAN and RPBE each moved the atoms again, without strain. Each method has its own lattice and elastic constants, and its cutoff's middle is 390 eV in PBEsol, 450 eV in r²SCAN and 390 eV in RPBE. Each relaxed cell was searched for lower electronic states of that symmetry. A strained one starts from the unstrained structure and magnetic order, so another form may come lower under strain. Dipoles come from the stress less the perfect supercell's, averaged over the defect's own symmetry.", "known_error": "On about 4×4×4 k-points the main method (PBEsol, or RPBE in Fe, Co and Ni) missed 63 measured volumes of solutes and vacancies in elemental metals by just over 25% of their mean size on average, with every clear sign right, which narrowly fails a mark that was set beforehand. It was worst in iron and for both vacancies that were checked, whose contractions came out about twice the measured ones. No compound was checked. The series' departures from straight lines depend on the k-mesh, and are unsure.", "definitions": "Strain and stress are positive in tension. The conventional cell's a lies along x and its b in the plane of x and y, and tensors are listed as xx, yy, zz, yz, xz and xy. The elastic dipole is minus the formation energy's slope in the strain, with the atoms' chemical potentials fixed. The relaxation volume is that energy's slope in the pressure, where 1 Å³ is 6.24 meV/GPa. It's the crystal's change of volume at a fixed number of sites. An atom's listed neighbours are only its nearest, and may leave out bonds that are over about a tenth longer. Under biaxial strain the crystal is a film on the named plane with a free face, and under uniaxial stress a bar along the named direction with free sides, both by linear elasticity.", "notes": [], "host_crystal": {"space_group": "Fm-3m", "a_b_c_Å": {"PBEsol": [4.293, 4.293, 4.293], "r²SCAN": [4.327, 4.327, 4.327], "RPBE": [4.359, 4.359, 4.359]}, "volume_per_atom_Å3": {"PBEsol": 9.89, "r²SCAN": 10.13, "RPBE": 10.36}, "bulk_modulus_GPa": {"PBEsol": 268, "r²SCAN": 263, "RPBE": 238}, "elastic_constants_in_PBEsol_GPa": {"C11": 556, "C12": 124, "C44": 173}}, "structure_in_PBEsol": {"point_group_within_0.04_Å": "m-3m", "in_words": "One Ru has 6 C at 2.16 Å, and lies on a site of Ti, which in the perfect crystal has 6 neighbours at a mean 2.15 Å.", "nearest_atoms_Å": ["Ru 0.00 0.00 0.00", "C 2.16 0.00 0.00", "C 0.00 0.00 -2.16", "C 0.00 0.00 2.16", "C 0.00 -2.16 0.00", "C 0.00 2.16 0.00", "C -2.16 0.00 0.00"]}, "Bader_charges_and_volumes_in_PBEsol": "Ru +0.74 e and 12.4 Å³; the perfect host's C -1.66 e and 11.8 Å³; the perfect host's Ti +1.66 e and 8.0 Å³", "elastic_dipole_eV": {"PBEsol": [-2.2, -2.2, -2.2, 0.0, 0.0, 0.0], "r²SCAN": [-2.4, -2.4, -2.4, 0.0, 0.0, 0.0], "RPBE": [-2.1, -2.1, -2.1, 0.0, 0.0, 0.0]}, "relaxation_volume_Å3": {"PBEsol": -1.3, "r²SCAN": -1.5, "RPBE": -1.4}, "slopes_of_the_formation_energy": {"meV_per_%_of_biaxial_strain": {"(0 0 1)": {"PBEsol": 34, "r²SCAN": 36, "RPBE": 32}}, "meV_per_%_of_strain_under_uniaxial_stress": {"[1 0 0]": {"PBEsol": 14, "r²SCAN": 15, "RPBE": 13}}}, "agreement_of_the_methods": "Each of the defect's volumes and slopes has 3 methods. Of the 3 that aren't close to zero, they agree on every sign, and their range is a median 12% of the largest size.", "series_in_PBEsol": {"hydrostatic_pressure": {"volume_change_%": [-1.5, 0.0, 1.5], "pressure_GPa": [4.15, 0.0, -3.89], "defect": {"change_in_formation_energy_meV": [-32, 0, 33], "mean_distance_from_Ru_to_its_6_nearest_C_Å": [2.146, 2.156, 2.167]}}, "biaxial_strain_on_(0 0 1)": {"strain_%": [-2.0, -1.0, 0.0, 1.0, 2.0], "stress_GPa": [-14.02, -6.61, 0.0, 5.9, 11.16], "volume_change_per_unit_strain": 1.55, "defect": {"change_in_formation_energy_meV": [-83, -37, 0, 30, 56], "mean_distance_from_Ru_to_its_6_nearest_C_Å": [2.135, 2.146, 2.156, 2.167, 2.178]}}, "uniaxial_stress_along_[1 0 0]": {"strain_%": [-1.0, 0.0, 1.0], "stress_GPa": [-5.38, 0.0, 4.84], "volume_change_per_unit_strain": 0.64, "defect": {"change_in_formation_energy_meV": [-16, 0, 11], "mean_distance_from_Ru_to_its_6_nearest_C_Å": [2.152, 2.156, 2.161]}}}, "run_times": ["PBEsol relaxation, in the DFT code (128 atoms): 25 s on 32 vCPUs (Intel Xeon).", "PBEsol relaxation and search for lower states of the perfect supercell, in the DFT code (128 atoms): 54 s on 32 vCPUs (AMD EPYC).", "PBEsol relaxation and search for lower states, in the DFT code (128 atoms): 153 s on 32 vCPUs (AMD EPYC).", "PBEsol relaxations and searches for lower states under strain of the perfect supercell, in the DFT code, 3 runs (128 atoms): 163 to 793 s each on 32 vCPUs (AMD EPYC).", "PBEsol relaxations and searches for lower states under strain, in the DFT code, 3 runs (128 atoms): 576 to 1,695 s each on 32 vCPUs (AMD EPYC, Intel Xeon).", "r²SCAN relaxation and search for lower states of the perfect supercell, in the DFT code (128 atoms): 128 s on 32 vCPUs (AMD EPYC).", "r²SCAN relaxation and search for lower states, in the DFT code (128 atoms): 538 s on 32 vCPUs (Intel Xeon).", "RPBE relaxation and search for lower states of the perfect supercell, in the DFT code (128 atoms): 79 s on 32 vCPUs (AMD EPYC).", "RPBE relaxation and search for lower states, in the DFT code (128 atoms): 332 s on 32 vCPUs (Intel Xeon)."]}